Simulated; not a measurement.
{"formula": "CaAgCu2F8", "space_group": "I-4", "property": "magnetic ground state among collinear orders", "method": {"name": "r²SCAN", "program": "dft", "known_error": "On insulators without a U in our tests, it told rightly whether a magnet has a net moment or is an antiferromagnet in 124 of 135, missed measured ordered moments by 0.4 μB on average, and gave an order to 9 of 22 that really have none. Its competing phases and elements may have used any of our builds. Put on one zero, their energies agreed within 0.13 meV per atom in nine of ten, but about one magnetic run in fifty ended in another state."}, "notes": ["The moments are spins alone, and a site's is that within a sphere whose radius is about 0.4 of its atom's shortest bond.", "A label such as Cu1 counts that element's sites, in the structure's order."], "caution": "Some of these results are doubtful; see the notes after them.", "values": {"magnetic_order": "ferrimagnetic", "kind_of_order_is_decided_in_this_method": true, "net_moment_μB_per_formula_unit": 1.0, "magnetisation_T": 0.076, "site_moments_μB": {"Ag": 0.54, "Cu1": -0.66, "Cu2": 0.77, "F2": 0.06}, "list_of_orders": [{"order": "the ground state's order (spins opposed in none of the Ag–Cu2 pairs at 3.75 Å, all of the Cu1–Cu2 pairs at 3.75 Å and all of the Ag–Cu1 pairs at 3.82 Å)", "energy_meV_per_magnetic_atom": -2.9}, {"order": "spins opposed in half of the Ag–Cu2 pairs at 3.75 Å, half of the Cu1–Cu2 pairs at 3.75 Å and all of the Ag–Cu1 pairs at 3.82 Å", "energy_meV_per_magnetic_atom": -1.5}, {"order": "Ag opposed to Cu (spins opposed in all of the Ag–Cu2 pairs at 3.75 Å, none of the Cu1–Cu2 pairs at 3.75 Å and all of the Ag–Cu1 pairs at 3.82 Å)", "energy_meV_per_magnetic_atom": 0}]}, "structure": {"cell": {"a": 5.407, "c": 10.424}, "sites": [["Ag", "2a", 0, 0, 0], ["Ca", "2c", 0, 0.5, 0.25], ["Cu", "2b", 0, 0, 0.5], ["Cu", "2d", 0, 0.5, 0.75], ["F", "8g", 0.1559, 0.2993, 0.4567], ["F", "8g", 0.1561, 0.7957, 0.7958]], "relaxed_in": "r²SCAN", "starting_structure": "a calculated one from the Alexandria database"}, "ground_state": {"method": "r²SCAN", "program": "dft", "energy_above_hull_meV_per_atom": 106}, "notes_on_the_results": {"notes": ["By their coarse meshes of k-points, the list's energies can be several meV off.", "Spins are opposed in all of the Cu1–Cu2 pairs at 3.75 Å and in all of the Ag–Cu1 pairs at 3.82 Å.", "This is the lowest state found from 13 collinear starts. The list's distances and energies, per Ag or Cu atom, are from rougher runs with fewer k-points, on the structure relaxed from parallel spins. With the full k-points, and relaxed only where that promised a gain, this state lies 2.9 meV per Ag or Cu atom below the state that parallel spins led to. Relaxing this order promised next to no gain, so its structure is the one to which the parallel start relaxed. Some spins of a parallel start turned over by themselves, so there is no relaxed parallel state to compare with. The list leaves out further states, from +4.6 up.", "Without a U, the gap in r²SCAN of a compound with moments on an open d shell can be several times too narrow."]}}